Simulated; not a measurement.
{"formula": "C10H10CoF6O5", "space_group": "P-1", "property": "electric field gradients and quadrupole couplings", "method": {"name": "r²SCAN+rVV10", "program": "dft", "known_error": "In our tests on 74 crystals, none a known magnet or with a U, 83 quadrupole couplings lay typically 10% from the measured ones, but small ones can be far off, and in four salts with nearly degenerate d orbitals Fe's Mössbauer splittings were mostly 1.6 to 3 times too large."}, "notes": ["The gradients are for atoms at rest. Vzz is the tensor's principal value of largest size. A coupling is the size of eQVzz/h, for the isotope's tabulated quadrupole moment Q (Stone, IAEA, INDC(NDS)-0833, 2021). A site's number counts its element's sites in the structure's order.", "The gradients are those of the magnetic state, whose order, uneven filling of the orbitals or slight distortion can give a site a gradient or an asymmetry that the structure's symmetry forbids. Where it makes a site's atoms differ, the largest is given. An NQR line leaves out the hyperfine field of that order, which would split it.", "Our tests had no ²H. Where water or a CH₃, NH₃ or NH₄ group turns, a measured coupling is an average, and can be far smaller.", "The remaining notes are on the crystal's structure and ground state.", "Without a U, the gap in r²SCAN+rVV10 of a compound with moments on an open d shell can be several times too narrow.", "r²SCAN+rVV10 can choose the wrong magnetic order, or give one to a crystal that really has none."], "caution": "Some of these results are doubtful; see the notes after them.", "values": {"sites": {"Co": {"Vzz_1e21_V_per_m2": 11.9, "asymmetry": 0.56, "Vzz_axis": "at 57° to its shortest bond (to O)", "isotope": "59Co", "quadrupole_coupling_size_MHz": 121, "highest_NQR_line_MHz": 25.1}, "H1": {"Vzz_1e21_V_per_m2": 2.85, "asymmetry": 0.04, "isotope": "2H", "quadrupole_coupling_size_MHz": 0.197, "highest_NQR_line_MHz": 0.149}, "H2": {"Vzz_1e21_V_per_m2": 2.81, "asymmetry": 0.03, "isotope": "2H", "quadrupole_coupling_size_MHz": 0.194, "highest_NQR_line_MHz": 0.147}, "H3": {"Vzz_1e21_V_per_m2": 2.95, "asymmetry": 0.14, "isotope": "2H", "quadrupole_coupling_size_MHz": 0.204, "highest_NQR_line_MHz": 0.16}, "H4": {"Vzz_1e21_V_per_m2": 2.8, "asymmetry": 0.03, "isotope": "2H", "quadrupole_coupling_size_MHz": 0.193, "highest_NQR_line_MHz": 0.146}, "H5": {"Vzz_1e21_V_per_m2": 4.08, "asymmetry": 0.12, "isotope": "2H", "quadrupole_coupling_size_MHz": 0.282, "highest_NQR_line_MHz": 0.22}, "H6": {"Vzz_1e21_V_per_m2": 2.93, "asymmetry": 0.13, "isotope": "2H", "quadrupole_coupling_size_MHz": 0.202, "highest_NQR_line_MHz": 0.158}, "H7": {"Vzz_1e21_V_per_m2": 3.12, "asymmetry": 0.14, "isotope": "2H", "quadrupole_coupling_size_MHz": 0.216, "highest_NQR_line_MHz": 0.169}, "H8": {"Vzz_1e21_V_per_m2": 2.8, "asymmetry": 0.03, "isotope": "2H", "quadrupole_coupling_size_MHz": 0.194, "highest_NQR_line_MHz": 0.147}, "H9": {"Vzz_1e21_V_per_m2": 2.86, "asymmetry": 0.04, "isotope": "2H", "quadrupole_coupling_size_MHz": 0.198, "highest_NQR_line_MHz": 0.151}, "H10": {"Vzz_1e21_V_per_m2": 2.81, "asymmetry": 0.03, "isotope": "2H", "quadrupole_coupling_size_MHz": 0.194, "highest_NQR_line_MHz": 0.147}, "C1": {"Vzz_1e21_V_per_m2": -4.19, "asymmetry": 0.03}, "C2": {"Vzz_1e21_V_per_m2": 4.12, "asymmetry": 0.87}, "C3": {"Vzz_1e21_V_per_m2": 0.69, "asymmetry": 0.72}, "C4": {"Vzz_1e21_V_per_m2": 3.08, "asymmetry": 0.69}, "C5": {"Vzz_1e21_V_per_m2": 0.27, "asymmetry": 0.24}, "C6": {"Vzz_1e21_V_per_m2": -0.65, "asymmetry": 0.4}, "C7": {"Vzz_1e21_V_per_m2": 4.28, "asymmetry": 0.7}, "C8": {"Vzz_1e21_V_per_m2": 3.0, "asymmetry": 0.65}, "C9": {"Vzz_1e21_V_per_m2": -4.23, "asymmetry": 0.07}, "C10": {"Vzz_1e21_V_per_m2": 0.6, "asymmetry": 0.61}, "O1": {"Vzz_1e21_V_per_m2": 11.0, "asymmetry": 0.83, "isotope": "17O", "quadrupole_coupling_size_MHz": 6.84, "highest_NQR_line_MHz": 1.86}, "O2": {"Vzz_1e21_V_per_m2": -12.7, "asymmetry": 0.54, "isotope": "17O", "quadrupole_coupling_size_MHz": 7.88, "highest_NQR_line_MHz": 2.25}, "O3": {"Vzz_1e21_V_per_m2": -14.8, "asymmetry": 0.69, "isotope": "17O", "quadrupole_coupling_size_MHz": 9.14, "highest_NQR_line_MHz": 2.54}, "O4": {"Vzz_1e21_V_per_m2": -13.5, "asymmetry": 0.42, "isotope": "17O", "quadrupole_coupling_size_MHz": 8.35, "highest_NQR_line_MHz": 2.42}, "O5": {"Vzz_1e21_V_per_m2": -11.6, "asymmetry": 0.79, "isotope": "17O", "quadrupole_coupling_size_MHz": 7.17, "highest_NQR_line_MHz": 1.96}, "F1": {"Vzz_1e21_V_per_m2": 27.2, "asymmetry": 0.05}, "F2": {"Vzz_1e21_V_per_m2": 27.4, "asymmetry": 0.03}, "F3": {"Vzz_1e21_V_per_m2": 27.4, "asymmetry": 0.03}, "F4": {"Vzz_1e21_V_per_m2": 27.5, "asymmetry": 0.03}, "F5": {"Vzz_1e21_V_per_m2": 27.0, "asymmetry": 0.03}, "F6": {"Vzz_1e21_V_per_m2": 27.3, "asymmetry": 0.03}}}, "structure": {"cell": {"a": 7.475, "b": 9.386, "c": 9.277, "alpha": 94.72, "beta": 91.36, "gamma": 93.31}, "sites": [["Co", "2i", 0.1931, 0.0662, 0.0478], ["H", "2i", 0.0781, 0.837, 0.4422], ["H", "2i", 0.1192, 0.0163, 0.3978], ["H", "2i", 0.1919, 0.2612, 0.6363], ["H", "2i", 0.2252, 0.879, 0.3013], ["H", "2i", 0.2024, 0.7954, 0.954], ["H", "2i", 0.3236, 0.4261, 0.3723], ["H", "2i", 0.4054, 0.8375, 0.0129], ["H", "2i", 0.3859, 0.6959, 0.2277], ["H", "2i", 0.4458, 0.3997, 0.69], ["H", "2i", 0.4978, 0.5666, 0.1229], ["C", "2i", 0.0284, 0.4761, 0.2272], ["C", "2i", 0.0497, 0.1127, 0.7561], ["C", "2i", 0.1008, 0.9046, 0.3539], ["C", "2i", 0.1327, 0.3397, 0.2095], ["C", "2i", 0.1969, 0.2056, 0.7336], ["C", "2i", 0.287, 0.3352, 0.2963], ["C", "2i", 0.3473, 0.2384, 0.8256], ["C", "2i", 0.3958, 0.2182, 0.2895], ["C", "2i", 0.4375, 0.7731, 0.6093], ["C", "2i", 0.4845, 0.3505, 0.7871], ["O", "2i", 0.0327, 0.0409, 0.8677], ["O", "2i", 0.0695, 0.2486, 0.1119], ["O", "2i", 0.2791, 0.8627, 0.0154], ["O", "2i", 0.3722, 0.101, 0.2151], ["O", "2i", 0.377, 0.1812, 0.9434], ["F", "2i", 0.049, 0.5437, 0.3603], ["F", "2i", 0.0859, 0.5685, 0.1324], ["F", "2i", 0.1475, 0.5537, 0.7995], ["F", "2i", 0.2967, 0.8257, 0.6776], ["F", "2i", 0.3879, 0.6382, 0.5556], ["F", "2i", 0.4699, 0.8506, 0.4963]], "relaxed_in": "r²SCAN+rVV10", "starting_structure": "a measured one from the Crystallography Open Database"}, "ground_state": {"method": "r²SCAN+rVV10", "program": "dft", "energy_above_hull_meV_per_atom": 258, "magnetic_order": "antiferromagnetic"}, "notes_on_the_results": {"notes": ["By Löwdin's projections, Co's d orbitals hold 7.24 electrons, and dxy + dx²−y² − (dxz + dyz)/2 − dz² is +0.43, with z along the axis of Vzz. These counts move charge from anions to cations, so they compare only between sites with like neighbours, and to about 0.03 electron. A positive imbalance makes Vzz more positive, but uneven p orbitals, which aren't counted, often outweigh it.", "Where the asymmetry is near 1, Vzz's sign and axis say little.", "The remaining notes are on the crystal's structure and ground state.", "Its volume ends 7% smaller than in the measured structure from which it began. The calculation leaves out thermal and zero-point expansion."]}, "run_times": {"this_property": ["r²SCAN+rVV10 single point with electric field gradients (64 atoms, 60 k-points, spin-polarised): 2.7 min on 16 vCPUs (AMD EPYC).", "r²SCAN+rVV10 single point (64 atoms, 60 k-points, spin-polarised): 4.3 min on 16 vCPUs (Intel Xeon).", "Together these used 1.9 vCPU-hours."]}}